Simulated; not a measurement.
{"formula": "BiPdSbO6", "space_group": "P-31c", "property": "band gap", "method": {"name": "HSE06, without phonons or spin–orbit coupling, but for the values that name the coupling", "program": "dft", "known_error": "We have no test on such crystals, and in our tests on nine compounds of Pd, Pt or Ir without moments, none an oxide, fluoride or chloride, HSE06 missed the measured gap by 0.3 eV on average, either way."}, "notes": ["HSE06's band edges were sought on its k-mesh, at points where the ground state's bands lie at or near their edges, and where its own levels pointed to a narrower gap. So a place that symmetry doesn't fix is usually taken from those bands, and is only rough.", "The change that spin–orbit coupling makes to the gap is from HSE06 made self-consistent with it.", "Coordinates of k are in the reciprocal axes of the conventional cell."], "structure": {"cell": {"a": 5.239, "c": 9.979}, "sites": [["Bi", "2b", 0, 0, 0], ["Pd", "2c", "1/3", "2/3", 0.25], ["Sb", "2d", "2/3", "1/3", 0.25], ["O", "12i", 0.0008, 0.3648, 0.6404]], "relaxed_in": "r²SCAN", "starting_structure": "a calculated one from the Alexandria database"}, "values": {"band_gap_eV": 2.23, "gap_type": "indirect", "valence_top_at": "Γ", "conduction_bottom_at": "near k = (0.25, 0.25, 0.2)", "least_direct_gap_eV": 2.44, "least_direct_gap_at": "M", "band_gap_with_spin_orbit_eV": 2.1, "least_direct_gap_with_spin_orbit_eV": 2.29}, "ground_state": {"method": "r²SCAN", "program": "dft", "energy_above_hull_meV_per_atom": 0, "band_gap_eV": 1.51, "band_gap_with_spin_orbit_eV": 1.42, "magnetic_order": "none"}, "run_times": {"this_property": ["HSE06 single point with band energies, 2 runs (18 atoms): 14 s (32 k-points, bands at 1 k-point) and 31 s (48 k-points, bands at 4 k-points) on 16 vCPUs (AMD EPYC).", "HSE06+SOC single point with band energies (18 atoms, 32 k-points, bands at 1 k-point): 56 s on 32 vCPUs (AMD EPYC).", "Together these used 42 vCPU-minutes."]}}